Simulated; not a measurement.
{"formula": "CaZn2N2", "space_group": "P-3m1", "property": "an insulator's optical gap, which is its quasiparticle gap less the exciton's binding", "method": {"name": "G₀W₀ with the Wannier–Mott model, starting from the crystal as relaxed in r²SCAN", "program": "dft", "as_run": ["Optical gap by G₀W₀, with the Wannier–Mott model in place of the Bethe–Salpeter equation, in the DFT code, from r²SCAN's states on its structure from r²SCAN. Spin–orbit coupling, phonons and the ions' screening are left out. G₀W₀'s gap includes the effect of the self-energy's off-diagonal terms."], "by_quantity": ["optical gap: G₀W₀ and the Wannier–Mott model, for the lowest exciton, which may be dark or indirect; with the binding by the Wannier–Mott model"], "in_general": "The lowest singlet exciton's binding energy is taken off G₀W₀'s gap from r²SCAN. Spin–orbit coupling, phonons and the ions' screening are left out. The result missed 45 measured optical gaps above 3 eV by 0.4 eV on average, against HSE06's 0.8. It averaged 0.3 eV too low above 5 eV. Those tests extrapolated the basis, where this calculation takes the DFT code's correction for it, and their errors needn't hold where compact d or f levels form a band edge. None of these tests had the self-energy's off-diagonal terms. The DFT code calculates the quasiparticle levels and solves the equation. Our own scripts extrapolate both in k-points, apply the DFT code's correction for the incomplete basis and the effect of its off-diagonal terms, subtract the binding from the gap, and use the Wannier–Mott formula for an exciton that is too wide.", "caveats": ["No parameter was fitted to measurement, but r²SCAN is G₀W₀'s usual start here because it came nearest to measured gaps in tests, which may have included this crystal."]}, "caution": "Some of these results are doubtful; see the notes after them.", "structure": {"cell": {"a": 3.44, "c": 5.977}, "sites": [["Ca", "1a", 0, 0, 0], ["Zn", "2d", "1/3", "2/3", 0.3617], ["N", "2d", "1/3", "2/3", 0.7387]], "relaxed_in": "r²SCAN", "starting_structure": "a calculated one from the Materials Project"}, "values": {"optical_gap_by_G₀W₀_and_the_Wannier–Mott_model_in_eV": "2.01 (with the binding by the Wannier–Mott model)", "energy_of_the_lowest_direct_exciton_by_G₀W₀_and_the_Wannier–Mott_model_in_eV": 2.01, "excess_of_the_least_direct_gap_over_the_band_gap_by_G₀W₀_before_the_exciton_in_eV": 0, "binding_energy_of_the_exciton_that_the_optical_gap_counts_in_eV": "0.03 (by the Wannier–Mott model)", "band_gap_by_G₀W₀_before_the_exciton_in_eV": 2.04, "is_found_to_have_a_dark_or_weak_lowest_exciton_with_no_bright_line_within_0.4_eV_(counted_as_no_if_its_brightness_isn't_calculated)": false}, "notes_on_the_results": {"notes": ["Optical gap by G₀W₀, with the Wannier–Mott model in place of the Bethe–Salpeter equation, in the DFT code, from r²SCAN's states on its structure from r²SCAN. Spin–orbit coupling, phonons and the ions' screening are left out. G₀W₀'s gap includes the effect of the self-energy's off-diagonal terms.", "Band gap by G₀W₀: 2.04 eV, direct, at Γ. The band gap includes +0.34 eV from the DFT code's correction for its incomplete basis, and −0.06 eV from the self-energy's off-diagonal terms, which let the bands mix. The exciton's binding energy is calculated without either.", "The bands' curvature at r²SCAN's least direct gap suggests an exciton with a radius of 36 Å, too wide for the equation's k-meshes, so the equation wasn't tried. The Wannier–Mott model stands in, with r²SCAN's masses and an electronic permittivity of 6.97 by perturbation theory. It gives a binding energy of 0.03 eV. The exciton's brightness isn't calculated.", "Optical gap: 2.01 eV, with a numerical error of about 0.25 eV. That error's share from the basis isn't measured for this crystal, but is taken as 40% of G₀W₀'s correction for it, and at least 0.25 eV.", "Where r²SCAN mixes Zn's filled 3d levels into the valence top, the off-diagonal terms can undo part of that and raise the top, though no second code has checked by how much. Any remark on the bands' order is for the states before they mix.", "The compact d levels of Zn converge very slowly with the basis in GW, so where they form a band edge, the gap rests on the DFT code's correction for that basis, and may be off by a few tenths of an eV. But its accuracy isn't established for Zn, where the error may be larger.", "The self-energy's off-diagonal terms, which G₀W₀ usually leaves out, are included here. They change its band gap by −0.06 eV, and that figure may be off by an amount that isn't measured for this crystal."], "on_the_method": {"caveats": ["The bands' curvature at r²SCAN's least direct gap suggests an exciton with a radius of 36 Å, too wide for the equation's k-meshes, so the equation wasn't tried. The Wannier–Mott model stands in, with r²SCAN's masses and an electronic permittivity of 6.97 by perturbation theory. It gives a binding energy of 0.03 eV.", "The compact d levels of Zn converge very slowly with the basis in GW, so where they form a band edge, the gap rests on the DFT code's correction for that basis, and may be off by a few tenths of an eV. But its accuracy isn't established for Zn, where the error may be larger.", "The self-energy's off-diagonal terms, which G₀W₀ usually leaves out, are included here. They change its band gap by −0.06 eV, and that figure may be off by an amount that isn't measured for this crystal."], "uncertainty_of_the_calculation": {"optical gap": "0.25 eV"}}}, "run_times": {"this_calculation": ["G₀W₀@r²SCAN quasiparticle energies with their ground state (5 atoms, 144 k-points, 161 bands, 100 eV screening cutoff): 8 s on 4 vCPUs (AMD EPYC).", "G₀W₀@r²SCAN quasiparticle energies with their ground state (5 atoms, 288 k-points, 161 bands, 100 eV screening cutoff): 9 s on 16 vCPUs (AMD EPYC).", "G₀W₀@r²SCAN quasiparticle energies without the basis correction, with their ground state (5 atoms, 288 k-points, 161 bands, 100 eV screening cutoff): 3.7 min on 4 vCPUs (Intel Xeon).", "G₀W₀@r²SCAN quasiparticle energies with the basis correction, with their ground state (5 atoms, 288 k-points, 115 bands, 100 eV screening cutoff): 4.4 min on 4 vCPUs (Intel Xeon).", "G₀W₀@r²SCAN quasiparticle energies with the basis correction and off-diagonal terms, with their ground state (5 atoms, 288 k-points, 115 bands, 100 eV screening cutoff): 64 s on 4 vCPUs (Intel Xeon).", "r²SCAN single point with band energies, 2 runs (5 atoms): 3 s (196 k-points, bands at 51 k-points) and 4 s (847 k-points, bands at 53 k-points) on 4 vCPUs (AMD EPYC).", "r²SCAN DFPT permittivity and Born charges with their ground state (5 atoms, 972 k-points, 3,360-point non-uniform k-mesh for the field's response in a reduced basis): 3.5 min on 16 vCPUs (AMD EPYC).", "Together these used 97 vCPU-minutes."]}}